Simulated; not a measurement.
{"formula": "La2MgWO6", "space_group": "P-1", "property": "band gap and magnetic moments under pressure", "method": {"name": "r²SCAN+U (U = 3 eV on W), from cells of slightly less and more volume with the shape and atoms relaxed, at 0 K", "program": "dft", "known_error": "In our tests of r²SCAN on nine mostly stiff crystals without moments, the gap's dE/d ln V was on average 1.0 eV from the measured one and its dE/dP 7 meV per GPa, though a soft crystal's error per GPa can be many times that, and those tests say nothing of a magnet's slopes."}, "notes": ["The slopes leave out spin–orbit coupling, which can change them.", "The remaining notes are on the crystal's structure and ground state.", "The gap in r²SCAN+U may be too narrow, but a U on Mo or W can also open a gap in a crystal that is really a metal.", "The magnetic orders were compared without spin–orbit coupling, which is strong on W, and can change which is lowest.", "r²SCAN+U can choose the wrong magnetic order, or give one to a crystal that really has none."], "caution": "Some of these results are doubtful; see the notes after them.", "structure": {"cell": {"a": 5.553, "b": 5.602, "c": 5.624, "alpha": 61.64, "beta": 61.52, "gamma": 60.45}, "sites": [["La", "2i", 0.2486, 0.2612, 0.237], ["Mg", "1a", 0, 0, 0], ["W", "1h", 0.5, 0.5, 0.5], ["O", "2i", 0.19, 0.3081, 0.8019], ["O", "2i", 0.2507, 0.8393, 0.6523], ["O", "2i", 0.3184, 0.7055, 0.1858]], "relaxed_in": "r²SCAN+U (U = 3 eV on W)", "starting_structure": "a calculated one from the Alexandria database"}, "values": {"gap_slope_with_pressure_meV_per_GPa": null, "gap_slope_with_log_volume_eV": null, "least_direct_gap_slope_with_log_volume_eV": null, "log_moment_slope_with_log_volume": null, "hydrostatic_bulk_modulus_GPa": null}, "ground_state": {"method": "r²SCAN+U", "program": "dft", "energy_above_hull_meV_per_atom": 40, "band_gap_eV": 1.81, "band_gap_with_spin_orbit_eV": 1.81, "magnetic_order": "antiferromagnetic"}, "notes_on_the_results": {"notes": ["Under pressure the cell's shape doesn't follow smoothly, so the numbers that follow may be far off, and don't count as results. With 2% less and more volume (steps of 0.02 in ln V), and the shape and atoms relaxed, in the same magnetic order, the pressure changes by +5.24 and −3.80 GPa, which is a bulk modulus of 226 GPa. Each 1% of volume changes a by 0.03%, b by 0.59% and c by 0.92%, and the angles too. The r²SCAN+U gap changes by +41 meV when squeezed and by −64 meV when stretched. Those make no single slope. The squeezed side alone gives a dE/d ln V of −2.03 eV and the stretched side −3.21, and neither counts as a result. The least direct gap changes by −31 meV when squeezed and by −60 meV when stretched. Those make no single slope. The squeezed side alone gives a dE/d ln V of 1.53 eV and the stretched side −3.02, and neither counts as a result. The integral of the spin density's size, which is 0.21 μB per atom, changes by −0.02% when squeezed and by +0.28% when stretched, so d ln m/d ln V is 0.08.", "The remaining notes are on the crystal's structure and ground state.", "The lowest calculated mixture of competing phases rests on the fitted energy of W, with which that metal's compounds are usually off by 0.1 eV for each of its atoms, and seldom by over 0.3. Alloys and other metal-rich compounds of W are left out in r²SCAN+U, and one of them might lower the mixture."]}, "run_times": {"this_property": ["r²SCAN+U relaxation in a fixed cell, 11 runs (20 atoms, 150 k-points, spin-polarised): from 47 s (4 steps) to 87 s (7 steps) on 16 vCPUs (AMD EPYC), summing to 13 min.", "r²SCAN+U single point with band energies, 3 runs (20 atoms, 150 k-points, spin-polarised): from 31 s (bands at 63 k-points) to 37 s (bands at 82 k-points) on 16 vCPUs (AMD EPYC), summing to 1.7 min.", "Together these used 3.9 vCPU-hours."]}}